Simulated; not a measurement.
{"formula": "Nb2SbO7F", "space_group": "Cmmm", "property": "Seebeck coefficient against doping and temperature", "of": {"carriers": "holes"}, "method": {"name": "Boltzmann equation at a constant relaxation time, on HSE06's bands with spin–orbit coupling, as our own script fitted them to its levels and r²SCAN's", "program": "The DFT code and BoltzTraP2 26.3.1", "known_error": "In our only tests with gaps over 1 eV in r²SCAN, on three oxides and TiCoSb, whose gaps reach 2.2 eV, it fell short of all 14 measured coefficients, typically by a third."}, "notes": ["BoltzTraP2 interpolated the bands from 259 k-points that symmetry leaves distinct, and misses further points near the edges by about 1 meV.", "Each mass is that of one parabolic band with as many holes and the same conductivity or Seebeck coefficient.", "The values without an axis are for grains of all orientations side by side.", "While one sign of carrier conducts, the coefficient depends on how the relaxation time changes with energy, and not on its length. The second set of values has scattering in proportion to the density of states, which in doped crystals missed measurements by more, nearly always falling short, and sometimes had the wrong sign.", "Doping only moves the Fermi level in the static crystal's bands, which is crude at 10²¹ per cm³. Phonon drag and polarons are left out, and whether the crystal can be so doped or so heated isn't calculated.", "The remaining notes are on the crystal's structure and ground state.", "The gap in r²SCAN is typically 20 to 30% too narrow, by our tests."], "caution": "Some of these results are doubtful; see the notes after them.", "values": {"net_doping_per_cm3": [1e+18, 1e+19, 1e+20, 1e+21], "seebeck_coefficient_microvolt_per_K": {"300 K": [685, 487, 291, 110], "600 K": [757, 559, 361, 168], "900 K": [796, 598, 400, 204]}, "seebeck_coefficient_with_scattering_by_density_of_states_microvolt_per_K": {"300 K": [643, 446, 253, 95], "600 K": [731, 533, 336, 149], "900 K": [774, 575, 377, 184]}, "seebeck_coefficient_by_axis_microvolt_per_K": {"a": {"300 K": [676, 478, 281, 97], "600 K": [740, 542, 344, 150], "900 K": [777, 579, 380, 184]}, "b": {"300 K": [678, 480, 285, 102], "600 K": [746, 547, 349, 154], "900 K": [779, 581, 383, 185]}, "c": {"300 K": [690, 491, 295, 115], "600 K": [764, 566, 368, 174], "900 K": [803, 605, 407, 211]}}, "conductivity_over_relaxation_time_1e18_per_ohm_m_s": {"300 K": [0.013, 0.13, 1.3, 12], "600 K": [0.012, 0.12, 1.2, 11], "900 K": [0.011, 0.11, 1.1, 11]}, "conductivity_over_relaxation_time_by_axis_1e18_per_ohm_m_s": {"a": {"300 K": [0.0092, 0.092, 0.91, 8.0], "600 K": [0.0076, 0.076, 0.76, 6.8], "900 K": [0.0065, 0.065, 0.65, 6.0]}, "b": {"300 K": [0.0039, 0.038, 0.38, 3.5], "600 K": [0.0033, 0.033, 0.33, 3.0], "900 K": [0.0029, 0.029, 0.29, 2.7]}, "c": {"300 K": [0.026, 0.26, 2.6, 25], "600 K": [0.025, 0.25, 2.5, 24], "900 K": [0.024, 0.24, 2.4, 23]}}, "fermi_level_below_the_valence_band_top_eV": {"300 K": [-0.14, -0.08, -0.02, 0.07], "600 K": [-0.34, -0.22, -0.1, 0.05], "900 K": [-0.55, -0.37, -0.19, 0.01]}, "conductivity_mass_in_electron_masses": {"300 K": [2.2, 2.2, 2.2, 2.3], "600 K": [2.4, 2.4, 2.4, 2.5], "900 K": [2.5, 2.5, 2.6, 2.6]}, "seebeck_mass_in_electron_masses": {"300 K": [4.4, 4.4, 4.4, 4.0], "600 K": [3.9, 3.9, 3.8, 3.6], "900 K": [3.5, 3.5, 3.5, 3.3]}, "highest_power_factor_over_relaxation_time_1e10_W_per_m_K2_s": {"300 K": 16, "600 K": 32, "900 K": 44}, "doping_at_that_power_factor_per_cm3": {"300 K": 5e+20, "600 K": 1e+21, "900 K": 1e+21}, "seebeck_coefficient_at_that_power_factor_microvolt_per_K": {"300 K": 158, "600 K": 168, "900 K": 204}, "gap_of_these_bands_eV": 3.17}, "structure": {"cell": {"a": 6.45, "b": 10.726, "c": 3.817}, "sites": [["Nb", "4i", 0, 0.304, 0], ["Sb", "2a", 0, 0, 0], ["O", "2d", 0, 0, 0.5], ["O", "4j", 0, 0.3207, 0.5], ["O", "8p", 0.1871, 0.1481, 0], ["F", "2b", 0.5, 0, 0]], "relaxed_in": "r²SCAN", "starting_structure": "a calculated one, made by putting other elements into a structure from the Materials Project or the Crystallography Open Database and relaxing it with the learned potential PET-OMat"}, "ground_state": {"method": "r²SCAN", "program": "dft", "energy_above_hull_meV_per_atom": 0, "magnetic_order": "none"}, "notes_on_the_results": {"notes": ["The bands are r²SCAN's, corrected by a fit to HSE06's own levels at 43 k-points. Near the edges the fit misses a point that is left out of it by about 7 meV, on average.", "The bands have a gap of 3.17 eV, against a gap of 2.16 eV in r²SCAN with spin–orbit coupling.", "Within 0.3 eV of their top, the valence bands have maxima at a point near k = (0.35, 0.01, 0.5) (2 valleys), at the zone-boundary point k = (0, 1, 0.5) (one valley, 0.04 eV lower) and at a point near k = (0.01, 0.37, 0.5) (2 valleys, 0.17 eV lower). Here k is in the reciprocal axes of the conventional cell. Valleys with a barrier of under 15 meV between them count as one.", "The highest power factor is sought among the dopings of 10¹⁷ to 10²¹ per cm³ that give the coefficient the carriers' own sign, and leave the Fermi level within 0.5 eV of the gap. At 600 and 900 K it is still rising at one of those limits."]}, "run_times": {"this_property": ["r²SCAN+SOC single point with band energies, 5 runs (11 atoms, 72 k-points): from 7 s (bands at 12 k-points) to 32 s (bands at 106 k-points) on 16 vCPUs, summing to 86 s.", "r²SCAN+SOC single point with band energies (11 atoms, 72 k-points, bands at 4 k-points): 15 s on 4 vCPUs (Intel Xeon).", "Gaussian-process model of a hybrid's correction to the bands, 3 runs: 1 s each on 4 vCPUs (AMD EPYC), summing to 3 s.", "HSE06+SOC single point with band energies, 2 runs (11 atoms, 45 k-points, light settings): 75 s (bands at 13 k-points) and 95 s (bands at 18 k-points) on 16 vCPUs (Intel Xeon).", "BoltzTraP2, band interpolation and Boltzmann transport (11 atoms, 8 bands, 259 irreducible k-points): 7 s on 4 vCPUs (AMD EPYC).", "BoltzTraP2, band interpolation and search for valleys (11 atoms, 8 bands, 259 irreducible k-points): 3 s on 4 vCPUs (AMD EPYC).", "Together these used 70 vCPU-minutes."]}}